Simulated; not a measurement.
{"material": "Ag(001) on NiSi(011) (MnP structure)", "family": "metal films on silicides and a germanide", "design": {"metal": "Ag(001)", "substrate": "NiSi(011)"}, "interface": "Ag(001) on NiSi(011) (MnP structure)", "metal_structure": "fcc", "model": "A clean film on a clean face, at 0 K. It is strained to a common cell with at least six of its atoms to a layer, and never to a smaller one or a multiple of that, even where the two lattices match, so it usually meets the face at many different sites. The work of adhesion is the work to part them, or twice the metal's surface energy if that is less. The contact angle follows from it by the Young–Dupré equation.", "method": "r²SCAN+rVV10 with PAW at 450 eV, in the DFT code. The learned potential PET-MAD searched for the face's reconstruction and the film's placing, and DFT relaxed the lowest that it found, with the ceramic's lower half held and the film's outer layers rigid. There is no dipole correction. Each material's crystal and surface energy, and an insulator's band edges, were calculated once beforehand, and aren't among this design's timed runs.", "check_against_measurements": {"summary": "No measurement of wetting was found for these crystals, so the values are unchecked. On insulating oxides and halides, the same method's changes were 0.73 J/m² off, against 0.84 for predicting none.", "properties": {}}, "work_of_adhesion_J_per_m2": 2.16, "work_to_part_J_per_m2": 2.16, "work_to_part_before_sides_relax_J_per_m2": 2.32, "work_to_part_by_PET_MAD_J_per_m2": 1.77, "given_back_as_sides_relax_J_per_m2": {"film": 0.13, "ceramic": 0.03}, "contact_angle_degrees": 48, "metal_surface_energy_J_per_m2": 1.29, "ceramic_surface_energy_mean_of_both_faces_J_per_m2": 1.97, "first_layer_above_highest_ceramic_atom_angstrom": 1.8, "first_layer_to_nearest_ceramic_atom": {"Ag–Si": {"least_angstrom": 2.37, "mean_angstrom": 2.55, "film_atoms": 12, "film_atoms_near_the_least": 10, "near_means_within_angstrom": 0.35}, "Ag–Ni": {"least_angstrom": 2.73, "mean_angstrom": 2.95, "film_atoms": 12, "film_atoms_near_the_least": 9, "near_means_within_angstrom": 0.35}}, "in_the_top_angstrom_of_a_cell_of_the_bare_face": "2 Si and 4 Ni", "area_angstrom2": 99.2, "film_principal_strains": [0.041, -0.0439], "angle_as_laid_between_film_shortest_in_plane_bond_and_face_shortest_repeat_degrees": 22.9, "k_mesh": [4, 2, 1], "crystals": ["NiSi is indexed in Pnma, with a = 5.106 Å, b = 3.337 Å, c = 5.549 Å, as DFT relaxed it. It started from the Crystallography Open Database's entry 2300558, which PET-MAD relaxed first."], "structure_relaxed_by_PET_MAD": {"cell_angstrom": [[0.0, 6.475, 0.0], [-15.319, 0.0, 0.0], [0.0, 0.0, 26.534]], "elements": ["Si", "Si", "Si", "Si", "Si", "Si", "Ni", "Ni", "Ni", "Ni", "Ni", "Ni", "Ni", "Ni", "Ni", "Ni", "Ni", "Ni", "Si", "Si", "Si", "Si", "Si", "Si", "Si", "Si", "Si", "Si", "Si", "Si", "Ni", "Ni", "Ni", "Ni", "Ni", "Ni", "Ni", "Ni", "Ni", "Ni", "Ni", "Ni", "Si", "Si", "Si", "Si", "Si", "Si", "Si", "Si", "Si", "Si", "Si", "Si", "Ni", "Ni", "Ni", "Ni", "Ni", "Ni", "Ni", "Ni", "Ni", "Ni", "Ni", "Ni", "Si", "Si", "Si", "Si", "Si", "Si", "Ag", "Ag", "Ag", "Ag", "Ag", "Ag", "Ag", "Ag", "Ag", "Ag", "Ag", "Ag", "Ag", "Ag", "Ag", "Ag", "Ag", "Ag", "Ag", "Ag", "Ag", "Ag", "Ag", "Ag", "Ag", "Ag", "Ag", "Ag", "Ag", "Ag", "Ag", "Ag", "Ag", "Ag", "Ag", "Ag", "Ag", "Ag", "Ag", "Ag", "Ag", "Ag", "Ag", "Ag", "Ag", "Ag", "Ag", "Ag"], "positions_angstrom": [[-6.788, 2.811, 5.5], [-1.682, 2.811, 5.5], [-11.895, 2.811, 5.5], [-5.974, 6.049, 5.501], [-0.868, 6.049, 5.501], [-11.08, 6.049, 5.501], [-10.21, 1.52, 6.281], [-5.103, 1.52, 6.281], [-15.316, 1.52, 6.281], [-7.66, 4.756, 6.278], [-2.553, 4.756, 6.278], [-12.766, 4.756, 6.278], [-5.17, 4.122, 6.485], [-0.064, 4.122, 6.485], [-10.277, 4.122, 6.485], [-7.593, 0.884, 6.486], [-2.487, 0.884, 6.486], [-12.7, 0.884, 6.486], [-9.283, 6.051, 7.211], [-4.177, 6.051, 7.211], [-14.39, 6.051, 7.211], [-8.586, 2.815, 7.211], [-3.479, 2.815, 7.211], [-13.692, 2.815, 7.211], [-6.713, 4.282, 8.248], [-1.606, 4.282, 8.248], [-11.819, 4.282, 8.248], [-6.053, 1.044, 8.248], [-0.946, 1.044, 8.248], [-11.159, 1.044, 8.248], [-10.172, 2.973, 8.989], [-5.066, 2.973, 8.989], [-15.279, 2.973, 8.989], [-7.7, 6.211, 8.989], [-2.594, 6.211, 8.989], [-12.807, 6.211, 8.989], [-5.132, 5.651, 9.321], [-0.041, 5.662, 9.346], [-10.253, 5.657, 9.33], [-7.626, 2.422, 9.334], [-2.518, 2.414, 9.324], [-12.725, 2.422, 9.331], [-9.273, 1.098, 10.113], [-4.146, 1.09, 10.124], [-14.367, 1.102, 10.084], [-8.617, 4.339, 10.093], [-3.486, 4.332, 10.103], [-13.729, 4.331, 10.121], [-6.013, 2.634, 11.089], [-0.937, 2.637, 11.1], [-11.144, 2.637, 11.127], [-6.712, 5.892, 11.076], [-1.652, 5.876, 11.128], [-11.847, 5.852, 11.117], [-10.151, 4.585, 11.875], [-5.054, 4.59, 11.827], [-15.276, 4.558, 11.923], [-7.698, 1.35, 11.843], [-2.618, 1.365, 11.92], [-12.818, 1.307, 11.857], [-7.619, 3.935, 12.063], [-2.525, 3.952, 12.126], [-12.772, 3.915, 12.118], [-5.137, 0.733, 12.135], [-0.017, 0.658, 12.055], [-10.231, 0.698, 12.132], [-9.327, 2.674, 12.827], [-4.275, 2.731, 12.876], [-14.467, 2.568, 12.83], [-8.461, 5.905, 12.801], [-3.463, 5.91, 12.852], [-13.619, 5.866, 12.928], [-12.98, 7.579, 14.727], [-11.595, 4.807, 14.458], [-10.424, 8.516, 14.924], [-15.554, 6.376, 14.684], [-14.198, 10.323, 14.894], [-19.224, 7.706, 14.803], [-17.924, 5.02, 14.939], [-16.695, 8.984, 14.32], [-21.94, 6.947, 14.507], [-20.632, 4.288, 14.658], [-24.472, 5.869, 15.092], [-23.146, 9.65, 14.797], [-12.322, 9.397, 16.879], [-11.067, 6.639, 16.933], [-9.757, 3.924, 16.954], [-14.869, 8.283, 16.849], [-13.594, 5.64, 16.902], [-18.637, 9.721, 16.896], [-17.353, 7.132, 16.864], [-16.099, 4.432, 16.933], [-21.193, 8.756, 16.782], [-19.929, 6.025, 16.911], [-23.746, 7.758, 16.956], [-22.46, 5.006, 16.888], [-12.925, 7.433, 18.996], [-11.648, 4.735, 18.996], [-10.372, 8.512, 18.996], [-15.478, 6.354, 18.996], [-14.201, 10.13, 18.996], [-19.308, 7.972, 18.996], [-18.031, 5.274, 18.996], [-16.755, 9.051, 18.996], [-21.861, 6.893, 18.996], [-20.584, 4.195, 18.996], [-24.414, 5.814, 18.996], [-23.138, 9.591, 18.996], [-12.286, 9.321, 21.034], [-11.01, 6.623, 21.034], [-9.733, 3.926, 21.034], [-14.84, 8.242, 21.034], [-13.563, 5.544, 21.034], [-18.67, 9.861, 21.034], [-17.393, 7.163, 21.034], [-16.116, 4.465, 21.034], [-21.223, 8.782, 21.034], [-19.946, 6.084, 21.034], [-23.776, 7.702, 21.034], [-22.499, 5.005, 21.034]]}, "structure_relaxed_by_DFT": {"cell_angstrom": [[0.0, 6.475, 0.0], [-15.319, 0.0, 0.0], [0.0, 0.0, 26.534]], "elements": ["Si", "Si", "Si", "Si", "Si", "Si", "Ni", "Ni", "Ni", "Ni", "Ni", "Ni", "Ni", "Ni", "Ni", "Ni", "Ni", "Ni", "Si", "Si", "Si", "Si", "Si", "Si", "Si", "Si", "Si", "Si", "Si", "Si", "Ni", "Ni", "Ni", "Ni", "Ni", "Ni", "Ni", "Ni", "Ni", "Ni", "Ni", "Ni", "Si", "Si", "Si", "Si", "Si", "Si", "Si", "Si", "Si", "Si", "Si", "Si", "Ni", "Ni", "Ni", "Ni", "Ni", "Ni", "Ni", "Ni", "Ni", "Ni", "Ni", "Ni", "Si", "Si", "Si", "Si", "Si", "Si", "Ag", "Ag", "Ag", "Ag", "Ag", "Ag", "Ag", "Ag", "Ag", "Ag", "Ag", "Ag", "Ag", "Ag", "Ag", "Ag", "Ag", "Ag", "Ag", "Ag", "Ag", "Ag", "Ag", "Ag", "Ag", "Ag", "Ag", "Ag", "Ag", "Ag", "Ag", "Ag", "Ag", "Ag", "Ag", "Ag", "Ag", "Ag", "Ag", "Ag", "Ag", "Ag", "Ag", "Ag", "Ag", "Ag", "Ag", "Ag"], "positions_angstrom": [[-6.788, 2.811, 5.5], [-1.682, 2.811, 5.5], [-11.895, 2.811, 5.5], [-5.974, 6.049, 5.501], [-0.868, 6.049, 5.501], [-11.08, 6.049, 5.501], [-10.21, 1.52, 6.281], [-5.103, 1.52, 6.281], [-15.316, 1.52, 6.281], [-7.66, 4.756, 6.278], [-2.553, 4.756, 6.278], [-12.766, 4.756, 6.278], [-5.17, 4.122, 6.485], [-0.064, 4.122, 6.485], [-10.277, 4.122, 6.485], [-7.593, 0.884, 6.486], [-2.487, 0.884, 6.486], [-12.7, 0.884, 6.486], [-9.283, 6.051, 7.211], [-4.177, 6.051, 7.211], [-14.39, 6.051, 7.211], [-8.586, 2.815, 7.211], [-3.479, 2.815, 7.211], [-13.692, 2.815, 7.211], [-6.713, 4.282, 8.248], [-1.606, 4.282, 8.248], [-11.819, 4.282, 8.248], [-6.053, 1.044, 8.248], [-0.946, 1.044, 8.248], [-11.159, 1.044, 8.248], [-10.172, 2.973, 8.989], [-5.066, 2.973, 8.989], [-15.279, 2.973, 8.989], [-7.7, 6.211, 8.989], [-2.594, 6.211, 8.989], [-12.807, 6.211, 8.989], [-5.134, 5.642, 9.31], [-0.046, 5.648, 9.328], [-10.255, 5.644, 9.318], [-7.624, 2.408, 9.318], [-2.513, 2.404, 9.316], [-12.726, 2.411, 9.322], [-9.271, 1.091, 10.093], [-4.14, 1.086, 10.11], [-14.368, 1.089, 10.072], [-8.617, 4.328, 10.08], [-3.488, 4.324, 10.091], [-13.739, 4.323, 10.118], [-6.013, 2.629, 11.078], [-0.935, 2.627, 11.104], [-11.144, 2.625, 11.117], [-6.715, 5.879, 11.07], [-1.652, 5.867, 11.122], [-11.855, 5.834, 11.11], [-10.152, 4.571, 11.858], [-5.056, 4.582, 11.822], [-15.278, 4.545, 11.918], [-7.7, 1.338, 11.818], [-2.617, 1.353, 11.915], [-12.817, 1.288, 11.849], [-7.615, 3.937, 12.044], [-2.527, 3.946, 12.104], [-12.764, 3.903, 12.104], [-5.143, 0.729, 12.103], [-0.021, 0.651, 12.035], [-10.239, 0.69, 12.086], [-9.316, 2.659, 12.795], [-4.269, 2.724, 12.852], [-14.462, 2.554, 12.803], [-8.479, 5.904, 12.774], [-3.48, 5.902, 12.824], [-13.625, 5.852, 12.908], [-12.965, 7.558, 14.698], [-11.606, 4.826, 14.459], [-10.444, 8.536, 14.868], [-15.546, 6.384, 14.652], [-14.195, 10.316, 14.836], [-19.235, 7.715, 14.762], [-17.913, 5.053, 14.896], [-16.702, 8.989, 14.372], [-21.929, 6.902, 14.478], [-20.627, 4.286, 14.636], [-24.472, 5.858, 15.05], [-23.121, 9.616, 14.753], [-12.326, 9.391, 16.797], [-11.073, 6.645, 16.836], [-9.761, 3.916, 16.857], [-14.872, 8.281, 16.749], [-13.591, 5.639, 16.8], [-18.645, 9.731, 16.791], [-17.355, 7.14, 16.776], [-16.096, 4.427, 16.833], [-21.195, 8.754, 16.694], [-19.932, 6.034, 16.822], [-23.745, 7.754, 16.856], [-22.457, 5.003, 16.792], [-12.924, 7.435, 18.851], [-11.648, 4.737, 18.851], [-10.371, 8.514, 18.851], [-15.478, 6.356, 18.851], [-14.201, 10.133, 18.851], [-19.308, 7.974, 18.851], [-18.031, 5.277, 18.851], [-16.754, 9.054, 18.851], [-21.861, 6.895, 18.851], [-20.584, 4.198, 18.851], [-24.414, 5.816, 18.851], [-23.137, 9.593, 18.851], [-12.286, 9.324, 20.889], [-11.01, 6.626, 20.889], [-9.733, 3.928, 20.889], [-14.839, 8.244, 20.889], [-13.563, 5.546, 20.889], [-18.669, 9.863, 20.889], [-17.393, 7.165, 20.889], [-16.116, 4.467, 20.889], [-21.222, 8.784, 20.889], [-19.946, 6.086, 20.889], [-23.776, 7.705, 20.889], [-22.499, 5.007, 20.889]]}, "run_times": ["search of a film's placings with PET-MAD (120 atoms): 58 s on 16 vCPUs (AMD EPYC).", "r²SCAN+rVV10 relaxation of a slab, 5 runs (48 to 120 atoms): 137 to 443 s each on 16 vCPUs (Intel Xeon)."]}